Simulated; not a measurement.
{"step": "HfH(cyclo[CCHCHCHCH])Cp(NH)* → HfH(cyclo[CCHCHCHCH])(NH)* + (Cp)*", "abbreviations": {"Cp": "cyclopentadienyl, C5H5"}, "face": "HfN(100)", "about": "Part of a network of reactions for the thermal atomic layer deposition of HfN on itself. The slab was cut from the crystal at rev-vdW-DF2's lattice (a = 4.529 Å), and is 6.9 Å thick, with its lowest 50% of atoms held and Hf and N outermost. In rev-vdW-DF2 it had the lowest surface energy of 6 endings with the film's own formula, of 6 low-index faces that aren't polar, each in its smallest cell. In rev-vdW-DF2's tests of this slab with Cl, CO and an adatom, a finer k-mesh than the energies' moved an energy of adsorption by up to 0.02 eV (1.1%), a wider cell (where the site was the same) by 0.01 eV (0.6%), and more held layers by 0.07 eV (3.0%), where the percentages are of those energies' mean size. Its low work function can bring the program's warning of density in the vacuum, but 7.5 Å more vacuum moved the energies of NH₃, NH₂ and Br by at most 0.001 eV (0.1% of their binding). Vibrations are taken on a rigid slab, so by the reduced mass the stretch of a bond to one of its N, other than H's, can be a quarter or more too low.", "method": "Plane-wave PAW DFT in our DFT code. rev-vdW-DF2 made the structures and vibrations, from starts that learned potentials proposed, and r²SCAN+rVV10, optB88-vdW and RPBE are single points on those structures. optB88-vdW is close kin to rev-vdW-DF2, so their agreement shows little, and RPBE has no dispersion, so it binds large fragments too weakly. A star marks what is adsorbed. Each fragment is alone in its cell on a clean face, where a film that grows is crowded and rough. Energies are electronic, with no zero-point energy unless they say so. The slab is Hf60N60, with its lowest 60 atoms held, in a cell of 1.54 nm² by 27.5 Å, with a dipole correction. Its k-mesh is 2×2 shifted for structures and 3×3 shifted for energies, which are extrapolated from a Gaussian smearing of 0.2 eV. Each energy had a search for lower electronic states. rev-vdW-DF2's also tested for a magnet, and the other methods have spin only where it found one. Wavenumbers are with the slab held still, so by the reduced mass the stretch of a bond to one of its atoms is too low, by up to about half where that atom is much the lighter. Reactants and products are each at their lowest found, and apart, from runs that aren't among those timed here. Atoms count as bonded within 1.22 times the sum of their covalent radii plus 0.1 Å, and hollows of different stacking aren't told apart.", "search": "The learned potential PET-MAD began 32 scans, and refined the lowest, which it also tried at 24 other places. Another learned potential climbed from 32 copies of the lowest tops. DFT tried 3 of the lowest paths, and a lower one may exist. Moves between sites and conformers are taken to be faster than the step. One calculator jumped between all these structures, which is the likely cause of any warning on its trajectory's energy.", "known_errors": ["Against 15 barriers of small molecules on Ru, Rh, Ir and NiAl, derived from measurements (three are those of functionals that match molecular beams, one of them RPBE), the mean absolute error was 0.41 eV (46% of the mean size) in rev-vdW-DF2, 0.50 (55%) in r²SCAN+rVV10, 0.35 (39%) in optB88-vdW and 0.16 (18%) in RPBE. On average rev-vdW-DF2 put the 7 from the gas 0.56 eV (77%) too low, the 5 splittings on the surface 0.29 eV (31%) too low and the 3 recombinations 0.28 eV (22%) too high. In rev-vdW-DF2, 29 differences between them of over 0.2 eV (0.87 on average) were 58% off, and 86% had the right sign. So rev-vdW-DF2 missed our pass mark (0.2 eV and 25%, with differences under 50% off and 85% right in sign). RPBE met it. Trends between faces are barely tested. No measured case had a halogen, a precursor or a large ligand, or was on Mo or a silicide.", "In all 26 whole reactions that were checked against tabulated enthalpies (of metal halides, carbonyls and RuO₄), all four methods put the way from the gaseous precursor to the film too far uphill, by a mean 1.6 to 1.9 eV a molecule (47% to 57% of the mean size). Their spread doesn't show this error, and how it's shared among the steps is unknown.", "A random 162 steps were searched again on PET-MAD alone, about three times as hard and from another seed. In rev-vdW-DF2 its top was over 0.1 eV lower (about 14% of a typical barrier) in 24, and that much higher in 11. Only 10 of the lower ones were converged saddles that lead to the products, and those were at most 0.5 eV lower.", "As a test of the program alone, VASP made r²SCAN+rVV10 single points on the same structures for 1099 steps of smaller fragments without spin. Its barriers differed from our DFT code's by a mean 0.004 eV (0.6% of their mean size), and by at most 0.03."], "outcome": "The top is a saddle that was converged on DFT's forces, with a negative curvature along its mode. DFT relaxations from its two sides gave the structures before and after it. Those could stop at 0.05 eV/Å, so either may be a shelf and no true minimum.", "top_above_the_reactants_eV": {"rev-vdW-DF2": 0.88, "r²SCAN+rVV10": 0.89, "optB88-vdW": 0.9, "RPBE": 1.13, "range": "0.25 eV, 26% of their mean size (0.02 eV without RPBE)"}, "reaction_energy_eV": {"rev-vdW-DF2": 0.08, "r²SCAN+rVV10": 0.04, "optB88-vdW": 0.1, "RPBE": 0.25, "range": "0.21 eV, 179% of their mean size (0.06 eV without RPBE)", "signs": "agree"}, "rates": {"about": "By transition-state theory, at kT/h over the highest in free energy of the top and the two sides, with no tunnelling, diffusion or count of equivalent paths. Where two fragments meet, a constant is per site, and is to be multiplied by both coverages. The adsorbate's atoms vibrate harmonically on a rigid slab, with imaginary modes and those under 50 cm⁻¹ raised to that, which understates the entropy of what is loosely bound.", "°C": [200, 300, 400], "forward": {"rev-vdW-DF2_zero_point_change_to_the_top_eV": -0.02, "rev-vdW-DF2_prefactor_over_the_top_at_300_°C_per_s": "1.2e+12", "log10_rate_constant_per_s": {"rev-vdW-DF2": [2.9, 4.5, 5.6], "r²SCAN+rVV10": [2.8, 4.4, 5.6], "optB88-vdW": [2.7, 4.3, 5.5], "RPBE": [0.2, 2.3, 3.7], "range": [2.7, 2.2, 1.9], "range_without_RPBE": [0.2, 0.2, 0.1]}}, "backward": {"rev-vdW-DF2_zero_point_change_to_the_top_eV": 0.03, "rev-vdW-DF2_prefactor_over_the_top_at_300_°C_per_s": "7.8e+11", "log10_rate_constant_per_s": {"rev-vdW-DF2": [3.1, 4.6, 5.7], "r²SCAN+rVV10": [2.5, 4.1, 5.3], "optB88-vdW": [3.1, 4.6, 5.7], "RPBE": [2.2, 3.9, 5.0], "range": [0.9, 0.7, 0.7], "range_without_RPBE": [0.6, 0.5, 0.4]}}}, "in_rev-vdW-DF2": {"apart": {"HfH(cyclo[CCHCHCHCH])Cp(NH)*": "Hf to 4 Hf and 1 N; C to 1 Hf; H to 1 Hf; N to 1 Hf", "HfH(cyclo[CCHCHCHCH])(NH)*": "Hf to 4 Hf and 1 N; C to 1 Hf; H to 1 Hf; N to 1 Hf", "(Cp)*": "C to 1 Hf (×2)"}, "along_the_path": {"before": {"eV_against_the_top_on_the_structures_mesh": -0.08, "parting_Hf1–C4_Å": 2.77, "bonded": "Hf to 4 Hf and 1 N; C to 1 Hf (×2); H to 1 Hf; N to 2 Hf"}, "top": {"eV_against_the_top_on_the_structures_mesh": 0.0, "parting_Hf1–C4_Å": 2.98, "bonded": "Hf to 4 Hf and 1 N; C to 1 Hf (×3); H to 1 Hf; N to 1 Hf"}, "after": {"eV_against_the_top_on_the_structures_mesh": -0.11, "parting_Hf1–C4_Å": 3.6, "bonded": "Hf to 4 Hf and 1 N; C to 1 Hf (×3); H to 1 Hf; N to 1 Hf"}}, "at_the_top": {"bonds_to_the_slab_Å": {"Hf1–N(s)": [2.21], "Hf1–Hf(s)": [3.08, 3.14, 3.25, 3.43], "C8–Hf(s)": [2.7], "C10–Hf(s)": [2.6], "C12–Hf(s)": [2.31], "H21–Hf(s)": [1.96], "N22–Hf(s)": [2.21]}, "own_bonds_Å": {"C2–C4": 1.41, "C4–C6": 1.42, "C6–C8": 1.41, "C2–C10": 1.41, "C8–C10": 1.45, "Hf1–C12": 2.36, "Hf1–C13": 2.48, "C12–C13": 1.44, "Hf1–C15": 2.58, "C13–C15": 1.42, "Hf1–C17": 2.53, "C15–C17": 1.42, "Hf1–C19": 2.39, "C12–C19": 1.45, "C17–C19": 1.43, "Hf1–H21": 1.94, "Hf1–N22": 2.0}, "bader_charge_e": -1.51, "bader_charges_e": {"Hf1": 2.0, "C2": -0.06, "C4": -0.11, "C6": -0.06, "C8": -0.2, "C10": -0.23, "C12": -0.56, "C13": -0.16, "C15": -0.17, "C17": -0.16, "C19": -0.22, "N22": -1.45}, "work_function_eV": {"clean": 2.87, "with_it": 3.19}, "d_band_centre_of_the_bonded_atoms_when_clean_eV": 1.44, "largest_move_of_a_slab_atom_Å": 0.21, "wavenumbers_cm-1": "44 60 65 77 98 112 122 132 147 175 185 190 228 249 305 378 387 500 591 595 599 628 646 660 664 671 693 732 780 792 792 815 835 836 840 841 871 872 962 984 1006 1013 1025 1040 1041 1101 1108 1144 1193 1217 1258 1321 1331 1350 1375 1399 1406 1420 1537 2982 3035 3060 3062 3095 3112 3119 3124 3128 3428", "structure_Å": "Hf1 0.00 0.00 2.22; C2 -3.69 0.45 2.98; H3 -3.58 1.52 3.13; C4 -2.72 -0.53 3.32; H5 -1.81 -0.34 3.91; C6 -3.26 -1.81 3.04; H7 -2.76 -2.76 3.22; C8 -4.54 -1.64 2.49; H9 -5.30 -2.42 2.42; C10 -4.82 -0.21 2.45; H11 -5.83 0.22 2.43; C12 2.22 -0.77 2.35; C13 1.54 -1.62 3.29; H14 1.32 -2.67 3.13; C15 1.07 -0.86 4.40; H16 0.51 -1.24 5.25; C17 1.49 0.49 4.21; H18 1.31 1.31 4.90; C19 2.20 0.54 2.98; H20 2.68 1.43 2.58; H21 -0.75 -1.75 1.87; N22 -0.82 1.81 2.02; H23 -0.89 2.74 2.43; Hf(s) 1.33 2.18 -0.06; Hf(s) 2.21 -0.99 0.05; Hf(s) -1.77 1.43 0.06; Hf(s) -1.00 -1.80 -0.08; N(s) 0.20 0.15 0.02; Hf(s) -4.09 -2.49 -0.04; Hf(s) -4.84 0.58 -0.03"}}, "notes": ["Whatever has over nine atoms other than H is in a wider cell than the rest. Each energy is taken against its own cell's clean slab."], "doubts": ["Some of these results are doubtful; see the notes after them."], "notes_on_the_results": {"doubts": ["On a rigid slab the saddle has no imaginary mode, so its lowest one is left out of the rates."]}, "run_times": ["a search for a fragment's poses with the learned potential PET-MAD (143 atoms): 1,313 s on 16 vCPUs (Intel Xeon).", "a search for a step's saddles with the learned potential PET-MAD (143 atoms): 3,658 s on 16 vCPUs (Intel Xeon).", "rev-vdW-DF2 search for a saddle and its ends in our DFT code, with the learned potential PET-MAD choosing the steps, 2 runs (143 atoms): 1,428 to 2,200 s each on 16 vCPUs (AMD EPYC).", "rev-vdW-DF2 relaxation of a slab in our DFT code (120 atoms): 125 s on 16 vCPUs (AMD EPYC).", "a run of our DFT code that needed more memory, 2 runs (120 to 143 atoms): 333 to 345 s each on 16 vCPUs (AMD EPYC).", "rev-vdW-DF2 single point on a slab in our DFT code, with a search for lower electronic states, 2 runs (120 to 143 atoms): 774 to 1,102 s each on 32 vCPUs (AMD EPYC, Intel Xeon).", "r²SCAN+rVV10 single point on a slab in our DFT code, with a search for lower electronic states, 2 runs (120 to 143 atoms): 626 to 994 s each on 16 vCPUs (AMD EPYC, Intel Xeon).", "optB88-vdW single point on a slab in our DFT code, with a search for lower electronic states, 2 runs (120 to 143 atoms): 178 to 323 s each on 16 vCPUs (AMD EPYC, Intel Xeon).", "RPBE single point on a slab in our DFT code, with a search for lower electronic states, 2 runs (120 to 143 atoms): 226 to 237 s each on 16 vCPUs (Intel Xeon).", "rev-vdW-DF2 single point on a slab in our DFT code, with a search for lower electronic states (120 atoms): 122 s on 16 vCPUs (AMD EPYC).", "searches for saddles and their ends with a learned potential, and not DFT (143 atoms): 21 s on one shared H100.", "rev-vdW-DF2 force constants of an adsorbate by finite differences in our DFT code, 4 runs (143 atoms): 2,002 to 5,083 s each on 16 vCPUs (AMD EPYC, Intel Xeon)."]}